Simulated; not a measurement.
{"formula": "LaIrPt", "space_group": "Imma", "property": "Bader charges", "method": {"name": "r²SCAN, with Bader's analysis of the density", "program": "our DFT code", "known_error": "In our tests on over 100 crystals, our DFT code's and VASP's mean charges of an element differed by 0.01 e in the median, and by about 0.3 e at most, in perchlorates, where our DFT code's match a calculation with all the electrons."}, "notes": ["A Bader charge is not an oxidation state: in a salt it's usually smaller, and in an alloy it also counts how the atoms share the space.", "Our own script averages the atoms' charges, and gives any maximum of the density on a bond between two like atoms of a non-metal or metalloid to those atoms.", "Electrons between the atoms, as in an electride, count as an atom's unless the density has a maximum there.", "The values leave out spin–orbit coupling."], "structure": {"cell": {"a": 5.449, "b": 5.5, "c": 7.77}, "sites": [["La", "4e", 0, 0.25, 0.627], ["Ir", "4a", 0, 0, 0], ["Pt", "4c", 0.25, 0.25, 0.25]], "relaxed_in": "r²SCAN", "starting_structure": "a calculated one from the Alexandria database"}, "values": {"mean_charges_e": {"La": 1.5, "Ir": -0.73, "Pt": -0.77}, "mean_basin_volumes_Å3": {"La": 19.0, "Ir": 19.7, "Pt": 19.5}}, "ground_state": {"method": "r²SCAN", "program": "our DFT code", "energy_above_hull_meV_per_atom": 17, "magnetic_order": "none"}, "run_times": {"this_property": ["Our DFT code, r²SCAN single point with Bader charges (6 atoms, 9×9×9 k-mesh): 28 s on 4 vCPUs (AMD EPYC)."]}}